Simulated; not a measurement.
{"formula": "Mo2RhPd", "space_group": "P4/mmm", "property": "plasma frequency and Fermi velocity", "method": {"name": "r²SCAN", "program": "Our DFT code and BoltzTraP2 26.3.1", "known_error": "In our tests on 28 metals, its plasma frequencies missed the measured ones by 13% in the median and were mostly too high, most of all in the magnets Fe and FeSn, at 1.7 and 2.6 times the measured."}, "notes": ["BoltzTraP2 interpolated the bands from 767 irreducible k-points. The sums over the Fermi surface are at 300 K, without spin–orbit coupling. The plasma frequency is Drude's, unscreened. All electrons are taken to have one mean free path λ, which isn't calculated. Correlations that make electrons heavier are left out."], "structure": {"cell": {"a": 2.706, "c": 8.051}, "sites": [["Mo", "2g", 0, 0, 0.243], ["Rh", "1c", 0.5, 0.5, 0], ["Pd", "1d", 0.5, 0.5, 0.5]], "relaxed_in": "r²SCAN", "starting_structure": "a calculated one from the Alexandria database"}, "values": {"plasma_frequency_eV": 6.2, "rms_fermi_velocity_1e5_m_per_s": 5.46, "resistivity_times_mean_free_path_1e-16_ohm_m2": 7.96, "lowest_plasma_frequency_eV": 4.95, "highest_plasma_frequency_eV": 6.73, "resistivity_times_mean_free_path_along_best_axis_1e-16_ohm_m2": 6.73, "resistivity_times_mean_free_path_along_worst_axis_1e-16_ohm_m2": 12.6}, "ground_state": {"method": "r²SCAN", "program": "our DFT code", "energy_above_hull_meV_per_atom": 61, "magnetic_order": "none"}, "repeats": [{"of": "a sum over the Fermi surface", "report": ["Fermi surface at 300 K, on the structure that our DFT code relaxed, by BoltzTraP2 on VASP's bands in r²SCAN without spin–orbit coupling.", "The plasma frequency is 6.72 eV in the ab plane and 4.94 along c, with a root mean square of 6.19. The root-mean-square velocity is 5.45 × 10⁵ m/s. On its own k-mesh and at 300 K, this sum has 0.73 states per eV and atom at the Fermi level.", "With one mean free path for all electrons, the resistivity times that path is 6.74 × 10⁻¹⁶ Ω m² in the ab plane and 12.6 along c, with a harmonic mean of 7.98.", "Each run chooses its own uniform k-mesh, which here has 9,216 points, so part of any difference from another run may be the mesh's."], "run_times": {"this_calculation": ["BoltzTraP2, band interpolation and Boltzmann transport, 3 runs (4 atoms, 8 bands): from 12 s (126 irreducible k-points) to 17 s (767 irreducible k-points) on 4 vCPUs (AMD EPYC), summing to 43 s."]}}], "notes_on_the_results": {"notes": ["The plasma frequency is 6.73 eV in the ab plane and 4.95 along c, with a root mean square of 6.20. On their own k-mesh, these sums have 0.73 states per eV and atom at the Fermi level.", "The resistivity times λ is 6.73 × 10⁻¹⁶ Ω m² in the ab plane and 12.6 along c, with a harmonic mean of 7.96."]}, "run_times": {"this_property": ["Our DFT code, r²SCAN single point with band energies, 5 runs (4 atoms, 726 k-points): from 9 s (bands at 126 k-points) to 14 s (bands at 320 k-points) on 4 vCPUs (AMD EPYC), summing to 61 s.", "BoltzTraP2, band interpolation and Boltzmann transport, 3 runs (4 atoms, 7 bands): from 13 s (126 irreducible k-points) to 18 s (767 irreducible k-points) on 4 vCPUs (AMD EPYC), summing to 47 s.", "Together these used 7.2 vCPU-minutes."]}}